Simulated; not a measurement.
{"formula": "HfIr7", "space_group": "Fm-3m", "property": "Mössbauer parameters", "of": {"nucleus": "193Ir"}, "method": {"name": "r²SCAN", "program": "dft", "known_error": "These runs use's own PAW data, which differ from the ground state's."}, "notes": ["Spin–orbit coupling is left out, which can move the gradients at and beside Hf and Ir. In our tests it moved some heavy elements' by next to nothing, and Bi's in Bi₂Se₃ by over half."], "values": {"sites": {"Ir1": {"isomer_shift_mm_per_s": -0.13, "quadrupole_splitting_mm_per_s": 0}, "Ir2": {"isomer_shift_mm_per_s": 0.23, "quadrupole_splitting_mm_per_s": 1.1, "Vzz_1e21_V_per_m2": 7.14, "asymmetry": 0.07, "Vzz_axis": "along ⟨110⟩ (towards a neighbouring Ir)"}}, "mean_isomer_shift_mm_per_s": 0.18}, "structure": {"cell": {"a": 7.785}, "sites": [["Hf", "4a", 0, 0, 0], ["Ir", "4b", 0.5, 0.5, 0.5], ["Ir", "24d", 0, 0.25, 0.25]], "relaxed_in": "r²SCAN", "starting_structure": "a calculated one from the Alexandria database"}, "ground_state": {"method": "r²SCAN", "program": "dft", "energy_above_hull_meV_per_atom": 11, "magnetic_order": "none"}, "notes_on_the_results": {"notes": ["The parameters are for atoms at rest. Velocities are for the γ ray of 73 keV. The splitting has the sign of eQVzz, for the ground level's tabulated quadrupole moment Q of +751 mb (Stone, IAEA, INDC(NDS)-0833, 2021). A site's number counts its element's sites in the structure's order.", "By Löwdin's projections in the DFT code, Ir1's d orbitals hold 7.83 electrons; Ir2's d orbitals hold 7.90 electrons, and dxy + dx²−y² − (dxz + dyz)/2 − dz² is +0.12, with z along the axis of Vzz. These counts move charge from anions to cations, so they compare only between sites with like neighbours, and to about 0.03 electron. A positive imbalance makes Vzz more positive, but uneven p orbitals, which aren't counted, often outweigh it.", "The isomer shift is against Ir metal, from the density at the nucleus by a straight line that is fitted to the measured shifts of 7 sites. So few sites make the known error itself unsure, and five of them are complex ions, which we calculated in salts of our own choice."]}, "run_times": {"this_property": ["r²SCAN single point with electric field gradients (8 atoms, 15×15×15 k-mesh): 81 s on 4 vCPUs (Intel Xeon).", "r²SCAN single point with electric field gradients on a coarser k-mesh as a check (8 atoms, 12×12×12 k-mesh): 16 s on 4 vCPUs (Intel Xeon).", "r²SCAN single point (8 atoms, 9×9×9 k-mesh): 12 s on 4 vCPUs (AMD EPYC).", "Together these used 7.3 vCPU-minutes."]}}